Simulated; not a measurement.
{"formula": "KCaBr2Cl", "space_group": "Cmcm", "property": "spin–orbit splittings at the band edges", "method": {"name": "r²SCAN with spin–orbit coupling", "program": "dft", "known_error": "In our tests on 11 semiconductors with no atom heavier than tellurium, r²SCAN's split-off energies were typically 5% under the measured ones (in Carrier and Wei, arXiv:cond-mat/0403409), while its gaps are usually too narrow, and its spin splittings have had only one test against measurement (Sakano et al., arXiv:1205.3005)."}, "notes": ["The bands, and so the gap, were made self-consistent with spin–orbit coupling, with no atom moved.", "The crystal has an inversion, which with time reversal keeps every level twofold, so no band's spins are split.", "Coordinates of k are in the reciprocal axes of the conventional cell.", "The remaining notes are on the crystal's structure and ground state.", "The gap of a halide in r²SCAN+rVV10 is typically 25 to 35% too narrow, by our tests."], "structure": {"cell": {"a": 4.218, "b": 13.89, "c": 10.166}, "sites": [["K", "4c", 0, 0.265, 0.25], ["Ca", "4a", 0, 0, 0], ["Br", "8f", 0, 0.3633, 0.5577], ["Cl", "4c", 0, 0.9309, 0.25]], "relaxed_in": "r²SCAN+rVV10", "starting_structure": "a calculated one, made by putting other elements into a structure from the Materials Project or the Crystallography Open Database and relaxing it with the learned potential PET-OMat"}, "values": {"r²SCAN_gap_without_the_coupling_eV": 5.15, "r²SCAN_gap_with_the_coupling_eV": 5.07, "valence_top_at": "Γ", "conduction_bottom_at": "zone-boundary point k = (0, 1, 0)", "valence_spin_splitting_meV": 0, "valence_spin_splitting_coefficient_α_eV_Å": 0, "conduction_spin_splitting_meV": 0, "conduction_spin_splitting_coefficient_α_eV_Å": 0}, "ground_state": {"method": "r²SCAN+rVV10", "program": "dft", "energy_above_hull_meV_per_atom": 0, "magnetic_order": "none"}, "notes_on_the_results": {"notes": ["Without the coupling, neither edge is a threefold level that lies clear of the other bands, so no split-off energy is given."]}, "run_times": {"this_property": ["r²SCAN single point, 2 runs (10 atoms): 13 s (48 k-points) and 13 s (144 k-points) on 4 vCPUs (Intel Xeon).", "r²SCAN single point with band energies, 2 runs (10 atoms, 48 k-points): 9 s (bands at 52 k-points) and 9 s (bands at 8 k-points) on 4 vCPUs.", "r²SCAN+SOC single point with band energies (10 atoms, 48 k-points, with a search for the band edges over many further k-points): 18 s on 16 vCPUs (Intel Xeon).", "Together these used 7.7 vCPU-minutes."]}}